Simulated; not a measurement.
{"property": "capture of carriers at a defect's level", "host": "α-Al₂O₃", "formula": "Al2O3", "space_group": "R-3c", "defect": "Zn on a site of Al next to an interstitial Cu", "symbol": "Zn_Al–Cu_i", "level": "(+1/0)", "method": "Every value is calculated by DFT, and not measured, in our plane-wave PAW DFT code. Each is under its method's name: the screened hybrid HSE06; DD-r²SCAN, which is r²SCAN with a share of 1/ε∞ = 0.322 of unscreened exact exchange; the middle-range hybrid HISS; or plain r²SCAN, whose gap is too narrow. The cell has 190 sites, on r²SCAN's lattice, with one mean-value k-point and smooth cutoffs centred on 510 eV (HSE06 and HISS) and 540 eV (DD-r²SCAN and r²SCAN). Each charge's start came from a search of many sites, shapes and spins in r²SCAN and HSE06, on an earlier build. HSE06 relaxed those starts. To find two states that a downhill path joins, one charge's structure is then given the other charge and relaxed. Each method relaxed both states at those spins, and followed each along the line through the minima, with closed shells kept unpolarised. Lower electronic states were searched for at both minima's structures, and not at the other points. The points take a looser SCF tolerance than the default, which moved a test's energy by under 0.2 meV. Where the carrier leaves its orbital on the defect, the difference of the two curves is extended as a straight line. Levels have Kumagai and Oba's correction (Phys. Rev. B 89, 195205), and count from that method's own band edges. The ions beyond the cell are added, as a second vibration that a point charge displaces, to the relaxation energies, Huang–Rhys factors, light, barriers and cross-sections. Cross-sections follow Alkauskas, Yan and Van de Walle (Phys. Rev. B 90, 075202), on each method's anharmonic curves. All take HSE06's electron–phonon coupling with the bands within 26 meV of the edge, uncorrected for the cell's charge, and a point charge's Sommerfeld factor at HSE06's harmonic mean mass. That analysis is by our own code. There is no spin–orbit coupling, dispersion term, vibrational entropy or narrowing of the gap by vibrations.", "lab_check": {"result": "This kind missed most of the marks that were set before it was compared with measurements. Only its levels passed. The figures are HSE06's, mostly for Si, Ge and GaN, and no gate oxide or silicon nitride was checked.", "levels": "Passed in HSE06 and DD-r²SCAN, and missed in the other two. 55 of 57 were found, and missed by 0.13 eV on average (10% of the gap), and by up to 0.67. DD-r²SCAN's missed by 0.13, HISS's by 0.18 and r²SCAN's by 0.28. Differences within a host missed by 0.14 eV, which is 90% of their mean size, though those over 0.2 eV had the right sign in 93% of pairs. The only three in oxides (Ga₂O₃ and ZnO) were all about 0.4 eV too shallow (34 to 71% of their depth). HSE06's gaps of GaN and AlN are 8% too narrow, and the other hybrids' 5 to 16% too wide. Oxides' gaps may be further off.", "relaxation_energies": "Missed. 20 were too large by 0.17 eV on average (53% of the measured mean), as an offset and not a factor, and the other hybrids' were larger still. In GaN about 0.07 eV of that comes from how the measured ones are defined. Changes within a host were good to 28%, and those over 0.1 eV had the right sign in 96% of pairs. Ten phonon energies were 37% too low, largely as they leave out the ions beyond the cell.", "light": "Missed. All 16 energies were too low, by 0.45 eV on average (17%; DD-r²SCAN's missed by 12% and HISS's by 11%) and by up to 1.3 in ZnO, though changes over 0.2 eV within a host all had the right sign. Ten widths in GaN were within 11% on average, but their order was unreliable.", "cross_sections": "Missed badly. 30 of 44 got a value. The 16 that release under three times their relaxation energy were off by a median factor of 10, and by up to 10⁵. The other 14 were off by a median factor of about 6,000, and by up to 10¹⁰ or more, nearly all too low, as were all 7 at attractive centres.", "barriers": "Missed. The cross-sections' own had a value for only 11, which missed by 0.02 eV on average, or as much as their size. Of the 16 classical barriers on the curves, 8 were under 0.1 eV, and the rest were 0.12 to 2.3 eV. So a high barrier or a small cross-section here doesn't show that the real capture is slow."}, "known_error": "A random sample, of 69 levels of 25 defects, was repeated in HSE06 in a cell about twice as large, at one k-point. In gaps over 2 eV the levels moved by 0.3% of the gap on average, the relaxation energies by 1.5% of their mean and the barriers by 5% of theirs. In narrower gaps those were 1.3%, 7% and 27%, the last mostly in a few cases. Cross-sections typically moved under twofold, but at worst by over 10⁵ (in Ge). By the later, fuller set of those repeats, about one in nine distances between the minima, and one in seven Huang–Rhys factors, moved by 10% or more. Searching 26 crossings in all coordinates changed their barriers by about 20% of their mean, and lowered 5 by over 0.1 eV. In a small cell, VASP's HSE06 repeated 172 sums of the two relaxation energies to 0.3% of their mean in the wider gaps, and to 0.5% in the narrower. In one more it ended in another electronic state, and was 55% higher. A barrier that rests on an extended curve is rough. Searching 61 defects again, with three times the random moves, found a lower state at 7 of their 183 stable charges (4%).", "definitions": "Q is the mass-weighted distance along the straight line from the higher charge's minimum (x = 0) to the lower's (x = 1). A charge's relaxation energy is its energy at the other's structure above its own minimum. Its phonon energy is from the cell's curvature along Q about that minimum, and its Huang–Rhys factor counts the phonons in its relaxation. A barrier on the curves is the least classical energy at which the two states meet, with the carrier at its band's edge. Tunnelling or a crossing off the line can make a real activation energy far lower, and a repulsive centre's field adds to it. Marcus's is (released − λ)²/4λ, for the mean relaxation energy λ, where the two are within twofold. A capture is inverted if it releases more than the final charge's relaxation energy. Light's energies are vertical ones, between the level and that band's edge. They're given where they lie in the gap and both charges keep the carrier on the defect, and don't show that it glows. A width is at half height, for a Gaussian. It takes one vibration along the line for all those in the cell, and so is narrower than they would give wherever soft and stiff ones both take part. A cross-section is for direct capture by many phonons alone, into one final structure, and is the coefficient over √(3kT/m), with the density-of-states mass. It leaves out capture through excited or hydrogen-like states, other vibrations, Auger capture and light, so a real one can be far larger. The carrier is taken to be in its band, though many oxides trap holes by themselves. A host's atom between the sites, with an empty site beside it, has sometimes just swung aside by about 1 Å, with its bonds whole. A small v is a vacancy.", "notes_with_values_in_HSE06_unless_they_name_another_method": ["Some of these results are doubtful; see the notes after them."], "band_gap_eV": {"HSE06": 8.11, "DD-r²SCAN": 10.15, "HISS": 9.45, "r²SCAN": 7.15}, "level_above_valence_band_eV": {"HSE06": 3.23, "DD-r²SCAN": 4.57, "HISS": 3.84, "r²SCAN": 2.49}, "distance_between_the_minima_u½Å": {"HSE06": 1.63, "DD-r²SCAN": 1.61, "HISS": 1.69, "r²SCAN": 1.7}, "longest_move_of_an_atom_Å": {"HSE06": 0.14, "DD-r²SCAN": 0.17, "HISS": 0.15, "r²SCAN": 0.17}, "part_of_each_relaxation_energy_from_ions_beyond_the_cell_eV": 0.39, "states": [{"charge": 1, "net_spin_μB": 1, "structure_in_HSE06": "One Zn lies 0.42 Å from a 6-fold site of Al, with 6 O at 1.89 to 2.34 Å. Those two atoms are 4.92 Å apart.", "relaxation_energy_eV": {"HSE06": 1.48, "DD-r²SCAN": 1.6, "HISS": 1.58, "r²SCAN": 1.38}, "phonon_energy_meV": {"HSE06": 61, "DD-r²SCAN": 64, "HISS": 61, "r²SCAN": 56}, "Huang_Rhys_factor": {"HSE06": 22.0, "DD-r²SCAN": 23.0, "HISS": 23.0, "r²SCAN": 21.0}}, {"charge": 0, "net_spin_μB": 0, "structure_in_HSE06": "One Zn lies 0.39 Å from a 6-fold site of Al, with 6 O at 1.89 to 2.32 Å. One Cu lies between the sites, with 6 O at 2.01 to 2.13 Å and 2 Al at 2.18 to 2.29 Å. Those two atoms are 4.80 Å apart.", "relaxation_energy_eV": {"HSE06": 1.53, "DD-r²SCAN": 1.59, "HISS": 1.63, "r²SCAN": 1.42}, "phonon_energy_meV": {"HSE06": 60, "DD-r²SCAN": 62, "HISS": 60, "r²SCAN": 55}, "Huang_Rhys_factor": {"HSE06": 23.0, "DD-r²SCAN": 23.0, "HISS": 24.0, "r²SCAN": 22.0}}], "electron_capture": {"reaction": "Zn_Al–Cu_i(+1) + e⁻ → Zn_Al–Cu_i(0)", "centre": "attractive", "energy_released_eV": {"HSE06": 4.88, "DD-r²SCAN": 5.58, "HISS": 5.61, "r²SCAN": 4.66}, "barrier_on_the_curves_eV": {"DD-r²SCAN": "over 2.5", "HISS": "over 2.5"}, "Marcus's_barrier_eV": {"HSE06": 1.89, "DD-r²SCAN": 2.5, "HISS": 2.5, "r²SCAN": 1.89}, "emitted_light_eV": {"HSE06": 3.35, "DD-r²SCAN": 3.99, "HISS": 3.98, "r²SCAN": 3.24}, "its_width_at_0_K_eV": {"HSE06": 0.78, "DD-r²SCAN": 0.8, "HISS": 0.8, "r²SCAN": 0.73}, "absorbed_light_that_frees_the_carrier_eV": {"HSE06": 6.36, "DD-r²SCAN": 7.18, "HISS": 7.19, "r²SCAN": 6.05}, "doubts_on_the_cross_section": "In HSE06 the capture releases over three times its relaxation energy, where one vibration gives far too little, and other routes usually take over. The coupling along the line is very weak, as it is where symmetry forbids it, so other vibrations, or a band just past the edge, may carry the capture. An attractive centre often captures much faster through its hydrogen-like states.", "direct_multiphonon_cross_section_at_300_K_cm²": {"HSE06": "under 1e-24", "DD-r²SCAN": "under 1e-24", "HISS": "under 1e-24", "r²SCAN": "under 1e-24"}, "in_HSE06": {"coupling_eV_per_u½Å": 0.0033, "coupling_taken_at": "Zn_Al–Cu_i(+1)", "Sommerfeld_factor_at_300_K": 10.0}}, "hole_capture": {"reaction": "Zn_Al–Cu_i(0) + h⁺ → Zn_Al–Cu_i(+1)", "centre": "neutral", "energy_released_eV": {"HSE06": 3.23, "DD-r²SCAN": 4.57, "HISS": 3.84, "r²SCAN": 2.49}, "barrier_rests_on_an_extended_curve_in": "HSE06, DD-r²SCAN, HISS and r²SCAN", "Marcus's_barrier_eV": {"HSE06": 0.5, "DD-r²SCAN": 1.38, "HISS": 0.77, "r²SCAN": 0.21}, "emitted_light_eV": {"HSE06": 1.75, "DD-r²SCAN": 2.97, "HISS": 2.26, "r²SCAN": 1.1}, "its_width_at_0_K_eV": {"DD-r²SCAN": 0.8, "r²SCAN": 0.71}, "absorbed_light_that_frees_the_carrier_eV": {"HSE06": 4.76, "DD-r²SCAN": 6.15, "HISS": 5.47, "r²SCAN": 3.91}, "doubts_on_the_cross_section": "The coupling along the line is very weak, as it is where symmetry forbids it, so other vibrations, or a band just past the edge, may carry the capture.", "direct_multiphonon_cross_section_at_300_K_cm²": {"HSE06": 8.8e-23, "DD-r²SCAN": "under 1e-24", "HISS": 1.2e-24, "r²SCAN": 9.7e-21}, "in_HSE06": {"coupling_eV_per_u½Å": 0.0004, "coupling_taken_at": "Zn_Al–Cu_i(+1)", "Sommerfeld_factor_at_300_K": 1.0, "coefficient_at_300_K_cm³_per_s": 7e-16, "cross_section_cm²": {"150 K": 5.9e-23, "450 K": 2.2e-22}, "its_activation_energy_near_300_K_eV": 0.04}}, "agreement_between_methods": {"the_level_lies": {"in the gap's lower half": "HSE06, DD-r²SCAN, HISS and r²SCAN"}, "the_lower_barrier_on_the_curves_is": {"the hole's": "HSE06, DD-r²SCAN, HISS and r²SCAN"}, "the_electron's_capture_is": {"inverted": "HSE06, DD-r²SCAN, HISS and r²SCAN"}, "the_hole's_capture_is": {"inverted": "HSE06, DD-r²SCAN, HISS and r²SCAN"}, "range_of_λ_among_the_hybrids_as_percent_of_its_mean": 6}, "atoms_in_HSE06": {"orbital_that_takes_the_carrier": "By Löwdin's projections at x = 0.5 and one k-point, which can make like atoms differ, it has 68% on Cu1 (mostly d), 8% on O4 (mostly p), 8% on O5 (mostly p), 7% on O6 (mostly p) and 6% on O7 (mostly p), and 0% on the half of the atoms that is furthest from the defect.", "bonds_and_near_distances_that_change_most_Å_from_+1_to_0": ["O6–Cu1 1.960 → 2.128", "O7–Cu1 1.964 → 2.128", "Al2–Cu1 2.308 → 2.182", "O4–Al4 2.059 → 1.937", "O6–Al5 2.076 → 1.959", "Al3–O5 2.035 → 1.937"], "columns": "atom | place at x = 0, in Å from the defect's middle | move to x = 1, in Å | moments at x = 0 and 1, in μB | Bader charges likewise", "nearest_atoms": ["Zn1 | 0.00 0.00 -2.46 | 0.00 0.00 0.03 | 0.00 0.00 | 1.36 1.36", "Cu1 | 0.00 0.00 2.46 | -0.01 0.00 -0.10 | 0.71 0.00 | 1.11 0.55", "O1 | -0.81 -1.65 -2.93 | 0.00 0.00 0.00 | 0.00 0.00 | -1.62 -1.63", "O2 | -1.02 1.52 -2.92 | 0.00 0.00 0.00 | 0.00 0.00 | -1.62 -1.63", "O3 | 1.82 0.13 -2.93 | 0.00 0.00 0.00 | 0.00 0.00 | -1.62 -1.63", "O4 | -0.76 1.44 1.45 | -0.04 0.13 -0.04 | 0.07 0.00 | -1.60 -1.66", "O5 | -0.88 -1.37 1.44 | -0.09 -0.10 -0.04 | 0.07 0.00 | -1.61 -1.66", "O6 | 0.74 -1.41 3.61 | 0.02 -0.09 0.07 | 0.07 0.00 | -1.62 -1.69", "O7 | 0.84 1.35 3.62 | 0.06 0.06 0.06 | 0.06 0.00 | -1.62 -1.69", "O8 | 1.72 -0.08 1.37 | 0.04 -0.02 0.03 | 0.00 0.00 | -1.67 -1.66", "O9 | -1.69 0.07 3.70 | 0.01 0.01 -0.03 | 0.00 0.00 | -1.68 -1.69", "Al1 | -0.04 0.00 4.75 | 0.03 0.00 -0.09 | 0.00 0.00 | 2.58 2.58", "Al2 | 0.02 0.00 0.15 | -0.02 0.00 0.03 | 0.00 0.00 | 2.57 2.56", "O10 | 0.79 -1.34 -0.72 | -0.01 0.00 0.02 | 0.00 0.00 | -1.69 -1.69", "Al3 | -2.42 -1.38 0.11 | 0.01 -0.02 0.01 | 0.00 0.00 | 2.59 2.59", "Al4 | 0.01 2.79 0.10 | -0.02 -0.01 0.02 | 0.00 0.00 | 2.59 2.59", "Al5 | -0.02 -2.78 4.96 | 0.02 0.02 -0.01 | 0.00 0.00 | 2.59 2.59"]}, "curves_in_HSE06": {"columns": "x | Q in u½Å | the cell's energy in eV above its own minimum, of Zn_Al–Cu_i(+1) | of Zn_Al–Cu_i(0). Brackets mark a point that the curve leaves out, as one charge's electrons are changing their state there or before it, and a dash one that wasn't obtained.", "points": ["-1.06 | -1.73 | 1.413 | 4.910", "-0.71 | -1.15 | 0.610 | 3.342", "-0.35 | -0.57 | 0.147 | 2.080", "0.00 | 0.00 | 0.000 | 1.134", "0.25 | 0.41 | 0.072 | 0.637", "0.50 | 0.81 | 0.282 | 0.282", "0.75 | 1.22 | 0.626 | 0.070", "1.00 | 1.63 | (1.086) | 0.000", "1.35 | 2.20 | (1.826) | 0.141", "1.73 | 2.81 | – | 0.603", "2.11 | 3.42 | – | 1.404", "2.50 | 4.07 | – | 2.604"]}, "host_crystal": {"primitive_cell_Å": ["-4.7596 0.0000 0.0000", "2.3798 -4.1219 0.0000", "-2.3798 1.3740 4.3321"], "supercell_matrix": [[-2, -3, -1], [0, 2, -1], [3, 0, -1]], "nearest_image_Å": 12.7, "means_over_directions_in_r²SCAN": {"optical_permittivity": 3.1, "static_permittivity": 10.1, "mean_longitudinal_optical_phonon_meV": 108}, "masses_of_one_band_and_valley_in_HSE06": {"electron": {"density_of_states": 0.38, "harmonic_mean": 0.38}, "hole": {"density_of_states": 2.1, "harmonic_mean": 0.9}}}, "notes_on_the_results": {"notes_with_values_in_HSE06_unless_they_name_another_method": ["In Zn_Al–Cu_i(+1) the parts have moved apart.", "In Zn_Al–Cu_i(0) the parts have moved apart.", "In HSE06 and HISS the carrier changes its orbital on the defect between the minima. The curves keep to one orbital, so barriers beyond that change are less sure."]}, "run_times": ["HSE06 relaxation and search for lower electronic states in our DFT code, 3 runs (191 atoms): 19 to 34 s each on one H100.", "HSE06 in our DFT code: both charges' relaxations, the points of both curves, and the searches for lower electronic states (191 atoms): 206 s on one H100.", "HSE06 relaxation of the perfect supercell, and band edges in the primitive cell, in our DFT code (190 atoms): 22 s on one H200.", "HSE06 electron–phonon couplings with the band edges in our DFT code (191 atoms): 83 s on one H100.", "DD-r²SCAN in our DFT code: both charges' relaxations, the points of both curves, and the searches for lower electronic states (191 atoms): 245 s on one H100.", "DD-r²SCAN relaxation of the perfect supercell, and band edges in the primitive cell, in our DFT code (190 atoms): 14 s on one H200.", "HISS in our DFT code: both charges' relaxations, the points of both curves, and the searches for lower electronic states (191 atoms): 218 s on one H100.", "HISS relaxation of the perfect supercell, and band edges in the primitive cell, in our DFT code (190 atoms): 28 s on one H200.", "r²SCAN in our DFT code: both charges' relaxations, the points of both curves, and the searches for lower electronic states (191 atoms): 612 s on 32 vCPUs (Intel Xeon 6975P-C).", "r²SCAN relaxation of the perfect supercell, and band edges in the primitive cell, in our DFT code (190 atoms): 12 s on 32 vCPUs (AMD EPYC)."]}